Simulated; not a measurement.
{"formula": "Na2Se2", "space_group": "P6_3/mmc", "property": "vacancy", "of": {"defect": "Se vacancy", "charge": 0}, "method": {"name": "r²SCAN+rVV10 supercell, relaxed in a fixed cell", "program": "dft", "known_error": "In 25 pure metals the vacancy's energy was 0.3 eV from the measured one on average and up to 1.1 eV off, and five vacancies other than O's in compounds with a gap were 0.2 to 1.1 eV too low; no alloy or metallic compound was checked, and of magnetic compounds only two oxides, whose O vacancies were 0.3 and 0.9 eV too high."}, "notes": ["It is in a supercell of 72 atoms that repeats every 10.7 Å.", "In the compound the chemical potential of Se is at most its element's, and wherever it is lower, the vacancy costs less by as much.", "Only the neutral defect was calculated, though in a crystal with a gap a charged one may cost less."], "caution": "The crystal's structure or ground state is in some doubt; see the notes after the results.", "values": {"formation_energy_with_its_atom_put_in_its_element_eV": 0.85, "the_same_with_no_atom_moved_eV": 1.19, "element_as": "trigonal Se (space group P3_121)", "change_of_net_moment_muB": 0.0}, "structure": {"cell": {"a": 4.626, "c": 10.668}, "sites": [["Na", "2a", 0, 0, 0], ["Na", "2c", "1/3", "2/3", 0.25], ["Se", "4f", "1/3", "2/3", 0.6354]], "relaxed_in": "r²SCAN+rVV10", "starting_structure": "a calculated one from the Materials Project"}, "ground_state": {"method": "r²SCAN+rVV10", "program": "dft", "energy_above_hull_meV_per_atom": 0, "magnetic_order": "none"}, "notes_on_the_results": {"notes": ["Relaxing moves the nearest atom, Se, by 0.48 Å inwards.", "The crystal's gap in r²SCAN+rVV10 is 0.82 eV, and the vacancy leaves no level deep in it, and no free electrons or holes.", "A learned potential (PET-OMat) gave DFT its first guess, and found no other low minimum by pushing the atoms around this vacancy. From the undistorted crystal, DFT reached the same energy.", "The remaining notes are on the crystal's structure and ground state.", "Only estimates put some other structures of this formula higher, so one may still be lower. They rest partly on a stored DFT result in the DFT code's r²SCAN, shifted by a fit to the scale of the DFT code's r²SCAN+rVV10, and partly on a structure that a learned potential relaxed, and DFT didn't.", "At its size, the gap in r²SCAN+rVV10 is typically 20 to 40% too narrow, by our tests, and can be under half the real one."]}, "run_times": {"this_property": ["The learned potential PET-OMat, relaxations of a supercell with a vacancy (71 atoms, 1 defect position): 47 s on 16 vCPUs (AMD EPYC).", "r²SCAN+rVV10 relaxation in a fixed cell, 3 runs (12 k-points): from 39 s (71 atoms, 4 steps) to 74 s (72 atoms, 5 steps) on 16 vCPUs (AMD EPYC), summing to 3.0 min.", "r²SCAN+rVV10 single point, 6 runs (71 atoms): from 27 s (12 k-points) to 58 s (36 k-points) on 16 vCPUs (AMD EPYC), summing to 4.7 min.", "r²SCAN+rVV10 single point, 2 runs (8 atoms): 6 s (108 k-points) and 10 s (324 k-points) on 4 vCPUs (AMD EPYC).", "Together these used 2.3 vCPU-hours.", "Its runs, timed or not, include those on the perfect crystal, but not any shared ones behind its element's energy."]}}